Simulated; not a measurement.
{"subject": "Segregation of Sb in place of Si to the (112)[1-10] symmetric tilt boundary of MoSi2 (C11b)", "series": ["Guests in place of Si at the (112)[1-10] symmetric tilt boundary of MoSi2 (C11b), in which the guest changes", "Sb in place of Si at the grain boundaries of MoSi2 (C11b), in which the boundary changes"], "method": "Plane-wave PAW r²SCAN, at a cutoff of 450 eV, with no spin–orbit coupling, zero-point energy or entropy. The periodic cell has 168 sites and one guest for every 0.82 nm² of the boundary, 9.1 Å from its images. Its size is fixed, and its second boundary, whose atoms are held, is 14.1 Å away. The learned potential PET-MAD proposed forms at the boundary from 36 starts. r²SCAN relaxed 4 of those forms, mostly the likeliest to be lowest. The perfect crystal, in a cell of 81 sites, was searched likewise. Throughout, the perfect crystal included, the guest replaces one Si atom. It may prefer another sort of site, which isn't compared here. A guest beside a vacancy wasn't tried, and a large one may lie lower there. Relaxations ran to 0.015 eV/Å, looser than the program's default, on 5 k-points with a Gaussian smearing of 0.25 eV. Each energy is a single point on 24 k-points, at a smearing of 0.15 eV, with a search for lower electronic states, extrapolated to no smearing. In those the program solves a few k-points and interpolates to the rest, which isn't its default, and the search's trials take a coarser mesh. The other cells' meshes are about as dense. The other methods are such single points on r²SCAN's lowest structures, scaled to their own volume of MoSi2: PBEsol (300 eV, lengths × 0.9978) and RPBE (300 eV, lengths × 1.0101). Neighbours are an element's atoms up to 1.25 times as far as its nearest. A Bader charge is left out where the program warned that the basins are ill-defined. A segregation energy is a form's energy less that of the guest's lowest form in the perfect crystal, so a negative one means that the boundary binds it. Whether the guest would dissolve or precipitate isn't tested.", "known_errors": "In our tests on 6 cases in conducting compounds, twice the area moved the lowest segregation energy by 0.03 eV on average (3% of the mean size, and at most 0.05 eV), and the change in the work of separation by 0.02 eV on average (2% of the mean size, and at most 0.03 eV). Harder searches on other potentials found a form over 0.05 eV lower, in the bulk or at the boundary, in 1 of 20 random cases, and on the faces in 1 of 20. The wider cells were of NiAl, RuAl and TiN, the searches were in those, ZrN and TaN, and neither had a silicide or an antisite. In MoSi2 and WSi2 a defect's energy can converge slowly with the cell's size. So a weak binding's sign may differ at a lower coverage. For Si sites at this twin the two cells' errors mostly cancel, so the perfect crystal's usual cell is kept. ", "lab_check": "Too few measurements could be compared to pass or fail our segregation energies in conducting compounds. Against the only one, a loosely measured free energy in NiAl, r²SCAN bound the guest too strongly, by 438% of the measured size.", "clean_boundary": {"method": "r²SCAN", "crystal": "C11b", "disorientation_deg": 60.05, "energy_J_m2": 1.623, "excess_volume_A": 0.39, "work_of_separation_J_m2": 3.45, "roomiest_hole_radius_A": 2.3, "roomiest_hole_radius_in_the_bulk_A": 1.73, "repeat_in_coincidence_cells": 1, "found_by": "A search of 1,605 trials on interatomic potentials, ranked by the learned PET-MAD, varied the grains' slide, the boundary's number of atoms and its repeat, at the crystal's composition. r²SCAN relaxed the lowest candidates, and this is the lowest of those that ended soundly, or the simplest that ties with it."}, "in_the_perfect_crystal": [{"form": "in place of Si", "r²SCAN": {"site_without_the_guest": {"neighbours": "9 Si at a mean 2.88 Å and 5 Mo at a mean 2.60 Å", "Voronoi_volume_A3": 13.4}, "guest_to_neighbours_A": {"Mo": [2.65, 2.67, 2.67, 2.67, 2.67], "Si": [2.69, 2.72, 2.72, 2.72, 2.72, 3.22, 3.22, 3.22, 3.22]}, "guest_Voronoi_volume_A3": 14.5, "largest_move_of_the_host_A": 0.11, "guest_Bader_charge_e": -0.04}}], "at_the_boundary": [{"form": "in place of Si, on the plane", "such_places_per_nm2": 9.78, "r²SCAN": {"site_without_the_guest": {"neighbours": "4 Si at a mean 2.48 Å and 4 Mo at a mean 2.62 Å", "Voronoi_volume_A3": 13.9}, "guest_off_that_site_A": 1.3, "guest_to_neighbours_A": {"Si": [2.64, 2.8, 2.8, 2.8, 2.8], "Mo": [2.77, 2.77, 2.9, 2.9]}, "guest_Voronoi_volume_A3": 18.3, "largest_move_of_the_host_A": 2.3, "guest_Bader_charge_e": 0.03, "segregation_energy_eV": -0.9}}, {"form": "in place of Si, 1.3 Å from the plane (the roomiest site)", "such_places_per_nm2": 9.78, "r²SCAN": {"site_without_the_guest": {"neighbours": "5 Si at a mean 2.65 Å and 5 Mo at a mean 2.66 Å", "Voronoi_volume_A3": 14.5}, "guest_to_neighbours_A": {"Mo": [2.68, 2.69, 2.72, 2.72, 2.83], "Si": [2.74, 2.76, 2.76, 2.78, 2.83]}, "guest_Voronoi_volume_A3": 16.2, "largest_move_of_the_host_A": 0.18, "guest_Bader_charge_e": -0.14, "segregation_energy_eV": -0.81}}, {"form": "in place of Si, 2.8 Å from the plane", "such_places_per_nm2": 9.78, "r²SCAN": {"site_without_the_guest": {"neighbours": "9 Si at a mean 2.86 Å and 5 Mo at a mean 2.64 Å", "Voronoi_volume_A3": 13.7}, "guest_to_neighbours_A": {"Mo": [2.66, 2.66, 2.67, 2.71, 2.8], "Si": [2.72, 2.74, 2.74, 2.78, 2.8, 3.02, 3.02, 3.26, 3.26]}, "guest_Voronoi_volume_A3": 14.8, "largest_move_of_the_host_A": 0.13, "guest_Bader_charge_e": -0.06, "segregation_energy_eV": -0.37}}, {"form": "in place of Si, 3.6 Å from the plane (the tightest site)", "such_places_per_nm2": 9.78, "r²SCAN": {"site_without_the_guest": {"neighbours": "5 Si at a mean 2.57 Å and 5 Mo at a mean 2.60 Å", "Voronoi_volume_A3": 13.0}, "guest_to_neighbours_A": {"Si": [2.55, 2.66, 2.67, 2.73, 2.73, 3.16, 3.16], "Mo": [2.62, 2.65, 2.65, 2.65, 2.69]}, "guest_Voronoi_volume_A3": 14.1, "largest_move_of_the_host_A": 0.16, "segregation_energy_eV": 0.3}}], "lowest_form": {"segregation_energy_eV": {"r²SCAN": -0.9, "PBEsol": -0.99, "RPBE": -0.94}, "agreement": "The methods agree on the sign. In r²SCAN, PBEsol and RPBE the boundary binds the guest. They span 0.09 eV, or 9% of the largest."}, "cohesion": {"method": "The cell is parted at the weakest cut that was found for the clean boundary (others may be as weak) by 13 Å of vacuum, with a dipole correction, and relaxed. The change in the work of separation is the guest's energy on the faces less that in its lowest form at the boundary (Rice and Wang's measure), so a positive one strengthens it and a negative one embrittles it. This is ideal brittle parting, with no plasticity, and it matters only as far as the guest gathers there. r²SCAN relaxed 2 of the potential's forms on the faces.", "lab_check": "Too few measurements could be compared to pass or fail our changes to cohesion in conducting compounds. r²SCAN had the right sign for 0 of 2 guests that mechanical tests find to strengthen NiAl's boundaries, or for 2 of 2 with the guest left where the cut finds it. No other compound was checked.", "with_the_guest_in_its_lowest_form_on_or_just_under_either_face": {"form": "in place of Si, 0.4 Å beyond the outermost plane of a face that ends in Si", "r²SCAN": {"site_without_the_guest": {"neighbours": "1 Si at a mean 2.34 Å and 3 Mo at a mean 2.57 Å"}, "guest_off_that_site_A": 0.41, "guest_to_neighbours_A": {"Si": [2.64, 3.19], "Mo": [2.71, 2.71, 3.07]}, "largest_move_of_the_host_A": 0.05, "guest_Bader_charge_e": -0.2, "change_in_work_function_eV": -0.17, "segregation_energy_eV": -2.9}, "change_in_work_of_separation_eV_per_guest": {"r²SCAN": -2.0, "PBEsol": -1.76, "RPBE": -1.82}, "at_this_coverage": {"r²SCAN": {"J_m2": -0.39, "percent_of_the_clean_work": -11.4}}, "agreement": "The methods agree on the sign. In r²SCAN, PBEsol and RPBE it lowers the work of separation of the boundary. They span 0.24 eV, or 12% of the largest."}, "with_the_guest_left_where_that_cut_finds_it": "the same form"}, "structure": {"about": "The lowest form at the boundary, relaxed in r²SCAN, in Å, from the guest outwards. The boundary is normal to z.", "cell": [[9.056, 0.0, 0.0], [4.528, 9.035, 0.0], [0.0, 0.0, 28.2]], "atoms": "Sb 0.00 0.00 0.00; Si 0.00 -2.64 0.00; Mo 0.00 1.72 2.18; Mo 0.00 1.72 -2.18; Si 2.33 0.64 1.41; Si -2.33 0.64 -1.41; Si 2.33 0.64 -1.41; Si -2.33 0.64 1.41; Mo 2.36 -1.69 0.00; Mo -2.36 -1.69 0.00; Si 0.00 -0.57 3.46; Si 0.00 -0.57 -3.46; Mo 2.27 2.87 0.00; Mo -2.27 2.87 0.00; Mo 0.00 -2.90 2.27; Mo 0.00 -2.90 -2.27; Si -2.24 -1.68 2.74; Si -2.24 -1.68 -2.74; Si 2.24 -1.68 2.74; Si 2.24 -1.68 -2.74; Si 0.00 3.89 -1.13; Si 0.00 3.89 1.13; Si -2.26 2.83 -2.77; Si -2.26 2.83 2.77; Si 2.26 2.83 -2.77; Si 2.26 2.83 2.77; Mo -2.26 0.56 4.08; Mo 2.26 0.56 4.08; Mo 2.26 0.56 -4.08; Mo -2.26 0.56 -4.08; Si -4.53 -0.63 -1.15; Si -4.53 -0.63 1.15; Si -2.32 -3.90 1.39; Si 2.32 -3.90 1.39; Si -2.32 -3.90 -1.39; Si 2.32 -3.90 -1.39; Si 0.00 1.67 4.73; Si 0.00 1.67 -4.73; Si 0.00 3.94 -3.56; Si 0.00 3.94 3.56; Mo 4.53 1.69 2.23; Mo 4.53 1.69 -2.23; Si 0.00 -2.84 4.83; Si 0.00 -2.84 -4.83; Mo -4.53 -2.83 2.21; Mo -4.53 -2.83 -2.21; Si -4.53 -0.59 3.57; Si -4.53 -0.59 -3.57; Si 4.53 3.86 1.14; Si 4.53 3.86 -1.14; Mo 0.00 -0.57 6.07; Mo 0.00 -0.57 -6.07; Si -2.26 -1.68 5.41; Si -2.26 -1.68 -5.41; Si 2.27 -1.68 5.41; Si 2.27 -1.68 -5.41; Mo -2.27 -3.95 4.10; Mo -2.27 -3.95 -4.10; Mo 2.27 -3.95 4.10; Mo 2.27 -3.95 -4.10; Si -2.26 2.83 5.42; Si -2.26 2.83 -5.42; Si 2.26 2.83 5.42; Si 2.26 2.83 -5.42; Si 4.53 1.68 4.76; Si 4.53 1.68 -4.76; Si 4.53 3.95 3.56; Si 4.53 3.95 -3.56; Si -2.26 0.55 6.71; Si -2.26 0.55 -6.71; Si 2.26 0.55 6.71; Si 2.26 0.55 -6.71; Si -4.53 -2.84 4.76; Si -4.53 -2.84 -4.76; Mo 0.00 3.94 6.09; Mo 0.00 3.94 -6.09; Si 0.00 1.70 7.40; Si 0.00 1.70 -7.40; Mo -4.53 -0.57 6.09; Mo -4.53 -0.57 -6.09; Si 0.00 -2.82 7.42; Si 0.00 -2.82 -7.42; Si -2.27 -3.97 6.71; Si -2.27 -3.97 -6.71; Si 2.27 -3.97 6.71; Si 2.27 -3.97 -6.71; Mo -2.26 -1.70 8.01; Mo -2.26 -1.70 -8.01; Mo 2.26 -1.70 8.01; Mo 2.26 -1.70 -8.01; Mo 4.53 3.94 6.10; Mo 4.53 3.94 -6.10; Si 0.00 -0.59 8.69; Si 0.00 -0.59 -8.69; Mo -2.26 2.81 8.01; Mo -2.26 2.81 -8.01; Mo 2.26 2.81 8.01; Mo 2.26 2.81 -8.01; Si 4.53 1.69 7.41; Si 4.53 1.69 -7.41; Si -4.53 -2.82 7.40; Si -4.53 -2.82 -7.40; Si 0.00 3.93 8.69; Si 0.00 3.93 -8.69; Si -2.26 0.56 9.36; Si -2.26 0.56 -9.36; Si 2.26 0.56 9.36; Si 2.26 0.56 -9.36; Si -4.53 -0.59 8.70; Si -4.53 -0.59 -8.70; Mo 0.00 1.68 10.01; Mo 0.00 1.68 -10.01; Mo 0.00 -2.84 10.01; Mo 0.00 -2.84 -10.01; Si -2.26 -3.95 9.36; Si -2.26 -3.95 -9.36; Si 2.27 -3.95 9.36; Si 2.27 -3.95 -9.36; Si 4.53 3.93 8.70; Si 4.53 3.93 -8.70; Si -2.26 -1.70 10.55; Si -2.26 -1.70 -10.55; Si 2.26 -1.70 -10.55; Si 2.26 -1.70 10.55; Mo 4.53 1.68 10.01; Mo 4.53 1.68 -10.01; Si -2.26 2.82 10.55; Si -2.26 2.82 -10.55; Si 2.26 2.82 10.55; Si 2.26 2.82 -10.55; Mo -4.53 -2.84 10.01; Mo -4.53 -2.84 -10.01; Si 0.00 -0.58 11.36; Si 0.00 -0.58 -11.36; Si 0.00 3.94 11.36; Si 0.00 3.94 -11.36; Mo -2.26 0.55 11.90; Mo -2.26 0.55 -11.90; Mo 2.26 0.55 -11.90; Mo 2.27 0.55 11.90; Si -4.53 -0.58 11.36; Si -4.53 -0.58 -11.36; Mo -2.26 -3.96 11.90; Mo -2.26 -3.96 -11.90; Mo 2.27 -3.96 11.90; Mo 2.27 -3.96 -11.90; Si 4.53 3.94 11.36; Si 4.53 3.94 -11.36; Si 0.00 1.59 -12.76; Si 0.00 1.59 12.76; Si 0.00 -2.92 -12.76; Si 0.00 -2.92 12.76; Si -2.26 -1.64 -12.97; Si -2.26 -1.64 12.97; Si 2.27 -1.64 -12.97; Si 2.27 -1.64 12.97; Si -2.26 2.87 -12.97; Si -2.26 2.87 12.97; Si 2.27 2.87 -12.97; Si 2.27 2.87 12.97; Si 4.53 1.59 -12.76; Si 4.53 1.59 12.76; Si -4.53 -2.92 -12.76; Si -4.53 -2.92 12.76; Mo 0.00 -0.62 -14.10; Mo 0.00 3.89 -14.10; Mo -4.53 -0.62 -14.10; Mo 4.53 3.89 -14.10"}, "run_times": ["relaxations with the learned potential PET-MAD, which propose the guest's sites, 3 runs (81 to 168 atoms): 55 to 268 s each on 16 vCPUs (AMD EPYC, Intel Xeon).", "r²SCAN relaxation, 12 runs (81 to 168 atoms): 65 to 1,361 s each on 8 vCPUs (AMD EPYC, Intel Xeon).", "r²SCAN single point, with a search for lower electronic states, in the DFT code, 2 runs (81 atoms): 207 to 302 s each on 8 vCPUs (AMD EPYC).", "PBEsol stresses of the perfect crystal, for its lattice, in the DFT code (3 atoms): 20 s on 16 vCPUs (AMD EPYC).", "PBEsol single point, with a search for lower electronic states, in the DFT code, 2 runs (81 atoms): 87 to 132 s each on 8 vCPUs (AMD EPYC).", "RPBE stresses of the perfect crystal, for its lattice, in the DFT code (3 atoms): 19 s on 16 vCPUs (AMD EPYC).", "RPBE single point, with a search for lower electronic states, in the DFT code, 2 runs (81 atoms): 90 to 111 s each on 8 vCPUs (AMD EPYC).", "r²SCAN single point, with a search for lower electronic states, in the DFT code (168 atoms): 46 s on one H200.", "r²SCAN single point, with a search for lower electronic states, in the DFT code, 4 runs (168 atoms): 571 to 2,013 s each on 16 vCPUs (Intel Xeon, Intel Xeon Platinum 8259CL).", "PBEsol single point, with a search for lower electronic states, in the DFT code (168 atoms): 733 s on 16 vCPUs (Intel Xeon).", "PBEsol single point, with a search for lower electronic states, in the DFT code, 2 runs (168 atoms): 30 to 33 s each on one H200.", "RPBE single point, with a search for lower electronic states, in the DFT code (168 atoms): 242 s on 16 vCPUs (Intel Xeon).", "RPBE single point, with a search for lower electronic states, in the DFT code, 2 runs (168 atoms): 23 to 28 s each on one H100.", "r²SCAN single point, with a search for lower electronic states, in the DFT code, 2 runs (168 atoms): 58 to 63 s each on one H100.", "r²SCAN single point, with a search for lower electronic states, in the DFT code, in which at least one calculation stopped for want of memory: 280 s on 16 vCPUs (Intel Xeon).", "PBEsol single point, with a search for lower electronic states, in the DFT code (168 atoms): 26 s on one H100.", "RPBE single point, with a search for lower electronic states, in the DFT code (168 atoms): 24 s on one H200."]}